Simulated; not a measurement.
{"formula": "HfZrO4", "space_group": "P2_1", "property": "a dopant's or impurity's charge states, levels and formation energy", "of": {"defect": "Sr on Hf's site"}, "series": ["Guests on Hf's site in HfZrO4 (P2_1)", "Sr on Hf's site in different crystals"], "results": {"r²SCAN": {"method": {"name": "r²SCAN supercell at one k-point, searched from several starting structures in PBEsol, corrected for its size, and set against HSE06's band edges, with the energies of the states that are stable or nearly so from a larger supercell of 192 atoms", "program": "VASP 6.6.1 for the supercells and the alignment of the band edges, and our DFT code for the host's permittivities, gap in HSE06 and competing phases, with our own scripts for the search, the relaxations and the size correction", "known_error": "As it's run here, against 16 measured levels of s and p elements on a site (12 in Si or Ge), this method was 0.09 eV off on average, or 7% of the gap (34% at worst), where guessing mid-gap is 31% off. That passed our mark. It gave no value for 2 more. The tests of the method as it's run here weren't blind: the calculation, and our rules for which values count, were refined after results on those cases had been seen, though nothing was fitted to them. Localised holes have come out as much as 0.8 eV too deep, which for Zn in Ga₂O₃ was 108% of the measured depth. Formation energies were checked only for 8 interstitial 3d metals in Si, and were 0.43 eV (16%) from measured ones on average, and mostly too low.", "formation_energies": "They are VASP's, all lowered by 0.14 eV, which is our DFT code's difference from it on single points at a charge of −2, each with its own elements. That is because VASP's PAW files here are lighter."}, "values": {"host_band_gap_in_HSE06_eV": 5.71, "stable_charges": [0, -1, -2], "further_charges_may_be_stable": true, "transition_levels": [{"charges": "0/-1", "above_valence_band_eV": null, "below_conduction_band_eV": null}, {"charges": "-1/-2", "rests_on": "the carrier's orbital in the distorted cell without it, which avoids self-interaction", "above_valence_band_eV": 1.25, "below_conduction_band_eV": 4.46, "kind": "hole localised at the defect"}], "formation_energy_with_fermi_level_at_valence_band_top_eV": {"0": 4.17, "-1": 5.19, "-2": 6.44}, "formation_energy_with_fermi_level_in_mid_gap_eV": 0.73, "growth_for_these_energies": {"favours_the_defect": "most", "chemical_potentials_from_elements_at_0_K_eV": {"Sr": -5.72, "Hf": -9.21}, "in_equilibrium_with": ["the phases into which the crystal would decompose, in its place", "O₂ gas at 1000 K and 1 bar", "solid SrHfO₃ from the Materials Project", "solid HfO₂ from the Materials Project"]}, "unpaired_electrons": {"0": 0, "-1": 1, "-2": 0}, "capture_of_a_carrier": {"charge_before": -1, "captures": "electron", "zero_phonon_line_eV": 4.46, "relaxation_energy_eV": 1.39, "mean_phonon_energy_meV": 65, "huang_rhys_factor": 21.3, "classical_barrier_to_nonradiative_capture_eV": 1.68, "emission_peak_if_radiative_eV": 3.06, "emission_width_at_300_K_eV": 0.77}}, "bader_charges": {"method": "Bader's partition of r²SCAN's density in our DFT code, on VASP's structures and spins, in units of e. They are usually much smaller than formal charges.", "by_the_cell's_charge": {"0": {"guest": 1.61, "atom_that_it_replaces": 2.74, "nearest_neighbours": [{"element": "O", "count": 7, "mean_charge": -1.26, "in_the_perfect_crystal": -1.36}]}, "−2": {"guest": 1.58, "atom_that_it_replaces": 2.74, "nearest_neighbours": [{"element": "O", "count": 7, "mean_charge": -1.35, "in_the_perfect_crystal": -1.36}]}}}, "second_code": {"method": "Our DFT code repeated the stable states in r²SCAN as single points on VASP's structures and spins, with its own PAW files and its own energies of the elements. It then searched each for a lower electronic state, with the spin free and the atoms held. The structures, the band edges, any change in a larger supercell and any hydrogen-like estimate are taken from the first calculation, so those aren't checked. For a localised carrier only the closed shell at its structure was repeated, since its energy is taken from that.", "levels_above_valence_band": {"(−1/−2)": {"VASP_eV": 1.25, "dft_eV": 1.25, "difference_as_percent_of_the_gap": 0.0}}, "formation_energy_from_the_elements_in_mid_gap": {"VASP_eV": 4.36, "dft_eV": 4.23, "difference_as_percent": -3.1}, "search_by_charge": {"0": "It found no state more than 0.05 eV lower.", "−2": "It found no state more than 0.05 eV lower."}}}, "HSE06": {"method": {"name": "HSE06 supercell at one k-point, with the atoms relaxed from where r²SCAN left them after a search in PBEsol, and corrected for its size, with r²SCAN's changes of energy in a larger supercell of 192 atoms", "program": "Our DFT code, after the semilocal runs in VASP 6.6.1, with our own scripts for the search, the relaxations and the size correction", "known_error": "As it's run here, against 18 measured levels of s and p elements on a site (13 in Si or Ge), this method was 0.08 eV off on average, or 9% of the gap (36% at worst), and mostly too high, where guessing mid-gap is 32% off. That passed our mark. The tests of the method as it's run here weren't blind: the calculation, and our rules for which values count, were refined after results on those cases had been seen, though nothing was fitted to them. It usually binds a localised hole less deeply than the study in r²SCAN does."}, "values": {"host_band_gap_eV": 5.74, "stable_charges": [0, -2], "further_charges_may_be_stable": true, "transition_levels": [{"charges": "0/-2", "above_valence_band_eV": 1.22, "below_conduction_band_eV": 4.51}]}}, "DD-RSH-CAM": {"method": {"name": "DD-RSH-CAM supercell at one k-point, with the atoms relaxed from where r²SCAN left them after a search in PBEsol, and corrected for its size, with r²SCAN's changes of energy in a larger supercell of 192 atoms", "program": "Our DFT code, after the semilocal runs in VASP 6.6.1, with our own scripts for the search, the relaxations and the size correction", "known_error": "As it's run here, against 16 measured levels of s and p elements on a site (13 in Si or Ge), this method was 0.10 eV off on average, or 10% of the gap (42% at worst), and mostly too high, where guessing mid-gap is 31% off. That passed our mark. It gave no value for 2 more. The tests of the method as it's run here weren't blind: the calculation, and our rules for which values count, were refined after results on those cases had been seen, though nothing was fitted to them. Localised holes have come out over 1 eV too deep, which for Li in MgO is over 150% of the measured depth."}, "values": {"host_band_gap_eV": 6.72, "stable_charges": [0, -2], "further_charges_may_be_stable": true, "transition_levels": [{"charges": "0/-2", "above_valence_band_eV": 1.92, "below_conduction_band_eV": 4.8}]}}}, "formation_energy_from_the_elements_in_mid_gap": {"about": "The guest comes from its element at 0 K, and any atom that it replaces returns to its own, so no compound limits their chemical potentials. The Fermi level is in the middle of HSE06's gap, and each method has its own lowest charge there. The elements have r²SCAN's structures and magnetic orders in each method, but for weak moments and moves worth under 0.05 eV, and any change that r²SCAN found in a larger supercell is added in each. Unless it's noted otherwise, the r²SCAN and rev-vdW-DF2 values are VASP's, shifted by our DFT code's difference from it on single points in r²SCAN. The HSE06 value comes from the same code and supercells as its levels, with no dispersion forces. The rev-vdW-DF2 value comes from single points in VASP on r²SCAN's structures and spins, at each charge within 0.5 eV of the lowest in r²SCAN. HSE06's and rev-vdW-DF2's formation energies haven't been checked against measurements. HSE06's value rests on elemental Hf, and a hybrid is poorly suited to a metal with partly filled d bands.", "r²SCAN": {"program": "VASP, shifted towards our DFT code", "charge": -2, "energy_eV": 4.23}, "HSE06": {"program": "our DFT code", "charge": -2, "energy_eV": 4.29, "by_charge_with_fermi_level_at_valence_band_top_eV": {"0": 7.58, "−2": 10.03}}, "rev-vdW-DF2": {"program": "VASP, shifted towards our DFT code", "charge": -2, "energy_eV": 3.77}, "agreement": {"on_the_sign": "they agree", "spread_eV": 0.52, "spread_as_percent_of_the_mean_size": 13}}, "explaining_quantities": {"about": "These are for the first supercell, and the charges that came out stable, except those whose energy is only an estimate. Each functional relaxes from the last one's structure, and stops once it's predicted to gain under 8 meV more (16 in r²SCAN, after its first step), so distances may be a few hundredths of an Å off its own minimum, or still the last one's. One k-point can split bonds that should be equal, by as much as 6% for a soft centre in a narrow gap, and so a splitting of that size doesn't show a real distortion. A guest's move off its site may be false too. Orbitals are Kohn–Sham ones at the supercell's one k-point, which misses the band edges, and count from that functional's own valence-band top with no correction for the cell's charge, so they aren't transition levels. The nearest atoms needn't all be bonded.", "host_band_edges_on_r²SCAN's_structure_with_the_mean_potentials_aligned": {"r²SCAN": {"valence_band_top_eV": 0.0, "conduction_band_bottom_eV": 4.57}, "HSE06": {"valence_band_top_eV": -0.73, "conduction_band_bottom_eV": 4.98}}, "host_static_permittivity_in_r²SCAN_principal_values": [20.5, 24.6, 25.8], "r²SCAN": {"moments_and_shares": "within VASP's atomic spheres", "nearest_atoms_of_the_replaced_atom_Å": {"O": [2.03, 2.11, 2.13, 2.13, 2.14, 2.23, 2.25]}, "by_charge": {"0": {"no_atom_moved_in_this_functional": true, "nearest_atoms_Å": {"O": [2.36, 2.42, 2.45, 2.49, 2.5, 2.52]}, "guest_off_its_site_Å": 0.25, "largest_move_of_a_host_atom_Å": 0.74, "the_cell's_moment_μB": 0, "highest_filled_orbital": {"eV": -0.06, "percent_on_the_guest": 0}, "lowest_empty_orbital": {"eV": 3.23, "percent_on_the_guest": 5}}, "-1": {"nearest_atoms_Å": {"O": [2.31, 2.38, 2.43, 2.44, 2.45, 2.47]}, "guest_off_its_site_Å": 0.14, "largest_move_of_a_host_atom_Å": 0.45, "percent_of_the_trapped_carrier_on_the_guest": 6}, "-2": {"no_atom_moved_in_this_functional": true, "nearest_atoms_Å": {"O": [2.25, 2.31, 2.39, 2.43, 2.45, 2.45, 2.45]}, "guest_off_its_site_Å": 0.11, "largest_move_of_a_host_atom_Å": 0.35, "the_cell's_moment_μB": 0, "highest_filled_orbital": {"eV": 0.02, "percent_on_the_guest": 1}, "lowest_empty_orbital": {"eV": 4.64, "percent_on_the_guest": 0}}}}, "HSE06": {"moments_and_shares": "Hirshfeld's and Voronoi's, in our DFT code", "nearest_atoms_of_the_replaced_atom_Å": {"O": [2.04, 2.12, 2.14, 2.14, 2.14, 2.23, 2.26]}, "by_charge": {"0": {"nearest_atoms_Å": {"O": [2.37, 2.41, 2.44, 2.5, 2.51, 2.53]}, "guest_off_its_site_Å": 0.25, "largest_move_of_a_host_atom_Å": 0.76, "the_cell's_moment_μB": 0, "highest_filled_orbital": {"eV": -0.06, "percent_on_the_guest": 0}, "lowest_empty_orbital": {"eV": 5.23, "percent_on_the_guest": 3}}, "-2": {"nearest_atoms_Å": {"O": [2.25, 2.31, 2.39, 2.42, 2.44, 2.45, 2.46]}, "guest_off_its_site_Å": 0.11, "largest_move_of_a_host_atom_Å": 0.34, "the_cell's_moment_μB": 0, "highest_filled_orbital": {"eV": -0.04, "percent_on_the_guest": 1}, "lowest_empty_orbital": {"eV": 5.81, "percent_on_the_guest": 0}}}}, "DD-RSH-CAM": {"moments_and_shares": "Hirshfeld's and Voronoi's, in our DFT code", "nearest_atoms_of_the_replaced_atom_Å": {"O": [2.04, 2.11, 2.12, 2.12, 2.15, 2.24, 2.3]}, "by_charge": {"0": {"nearest_atoms_Å": {"O": [2.33, 2.37, 2.39, 2.46, 2.5, 2.5, 2.55, 2.88]}, "guest_off_its_site_Å": 0.24, "largest_move_of_a_host_atom_Å": 0.79, "the_cell's_moment_μB": 0, "highest_filled_orbital": {"eV": -0.06, "percent_on_the_guest": 0}, "lowest_empty_orbital": {"eV": 6.52, "percent_on_the_guest": 3}}, "-2": {"nearest_atoms_Å": {"O": [2.25, 2.4, 2.4, 2.44, 2.45, 2.47]}, "guest_off_its_site_Å": 0.11, "largest_move_of_a_host_atom_Å": 0.33, "the_cell's_moment_μB": 0, "highest_filled_orbital": {"eV": 0.0, "percent_on_the_guest": 0}, "lowest_empty_orbital": {"eV": 6.81, "percent_on_the_guest": 0}}}}}, "structure": {"host": {"relaxed_in": "r²SCAN", "relaxed_by": "our DFT code", "cell": {"a": 5.051, "b": 5.078, "c": 5.266, "beta": 90.03}, "sites": [["Hf", "2a", 0.2324, 0, 0.032], ["Zr", "2a", 0.234, 0.501, 0.4687], ["O", "2a", 0.0368, 0.2497, 0.7328], ["O", "2a", 0.0386, 0.7501, 0.7708], ["O", "2a", 0.428, 0.1385, 0.3663], ["O", "2a", 0.4337, 0.6431, 0.1328]], "starting_structure": "an ordered model of a disordered alloy, made by putting other elements into a structure from the Materials Project or the Crystallography Open Database and relaxing it with the learned potential PET-OMat"}, "defect_in_r²SCAN": {"supercell_vectors_Å": [[-0.005, 0.0, 10.532], [10.099, 0.0, 5.265], [-0.002, 10.155, 5.266]], "the_16_nearest_atoms_from_the_guest_by_charge_Å": {"0": [["O", -1.28, -1.35, -1.38], ["O", 0.91, 0.86, 2.0], ["O", 0.92, -2.09, 0.8], ["O", -1.31, 1.38, -1.55], ["O", 2.19, 0.75, -0.93], ["O", -1.58, -1.33, 1.4], ["O", -1.69, 1.35, 1.29], ["O", 1.42, -1.83, -1.83], ["O", 0.69, 0.74, -3.29], ["O", 0.81, 3.29, 0.68], ["Zr", -0.2, -2.55, 2.43], ["Zr", -0.22, 2.54, 2.46], ["Hf", -2.51, 2.52, -0.2], ["Hf", -2.52, -2.53, -0.19], ["Zr", -2.56, 0.0, -2.52], ["Hf", 2.55, -2.59, -0.19]], "-1": [["O", 2.02, 0.78, -0.8], ["O", -1.21, -1.36, -1.44], ["O", 0.98, 0.85, 1.99], ["O", 0.96, -2.11, 0.7], ["O", -1.22, 1.39, -1.6], ["O", -1.53, -1.34, 1.36], ["O", -1.61, 1.38, 1.26], ["O", 1.58, -1.78, -1.95], ["O", 0.93, 3.29, 0.62], ["Zr", -0.11, -2.54, 2.38], ["O", 0.85, 0.7, -3.32], ["Zr", -0.11, 2.56, 2.41], ["Hf", -2.43, 2.54, -0.24], ["Hf", -2.45, -2.53, -0.25], ["Zr", -2.47, 0.01, -2.57], ["Zr", -2.43, 0.03, 2.69]], "-2": [["O", 1.87, 0.89, -0.87], ["O", -1.18, -1.35, -1.45], ["O", 1.02, 0.88, 1.97], ["O", 1.0, -2.1, 0.7], ["O", -1.52, -1.35, 1.37], ["O", -1.57, 1.41, 1.25], ["O", -1.2, 1.4, -1.62], ["O", 1.61, -1.75, -1.96], ["Zr", -0.07, -2.53, 2.38], ["Hf", -2.42, -2.52, -0.26], ["Hf", -2.39, 2.56, -0.26], ["Zr", -0.06, 2.59, 2.38], ["O", 0.99, 3.35, 0.61], ["Zr", -2.44, 0.02, -2.59], ["O", 0.91, 0.72, -3.4], ["Zr", -2.39, 0.05, 2.69]]}}}, "notes": {"on all the methods": ["Charges from 0 to −2 were calculated, in a supercell of 96 atoms whose images lie 10.5 Å apart. There, at one mean-value k-point, away from Γ, VASP relaxed 49 defect structures with PBEsol, and then, with r²SCAN, the best at each charge that the defect held. A relaxation stops, often at its first step in the second functional, once it is predicted to gain under 4 meV more in the first or 8 meV in the second (16 after its first step), and that gain is counted. One that runs out of steps may have up to 50 meV left. The size correction (after Kumagai and Oba) uses a static permittivity of 20 to 26 by axis. Of the structures in PBEsol, 20 began from random distortions, at charges of 0, −1 and −2, and nine of these came to no usable end. Where PBEsol left other forms near the best there, the lowest few were relaxed in r²SCAN too. That stage, with its finds carried to nearby charges, lowered the first supercell's own state by 0.67 eV at 0.", "At a charge of 0 at least one starting structure didn't settle, or moved atoms too far out for this cell, and is left out. No run was made at a positive charge, since the search stops where PBEsol shows no level of the defect's own for more holes, so such a state isn't ruled out.", "This Sr has no valence electron left to give once the defect's charge is −2, so at 0 the further holes are on the host's atoms.", "Only the nearest neighbours are listed, so longer bonds may be left out.", "Every value leaves out spin–orbit coupling, which in r²SCAN narrows the host's gap by 0.03 eV (1%).", "The host was relaxed with its symmetry kept. On a coarser k-mesh that both codes took, VASP's gap with the supercell's PAW files differs from our DFT code's in HSE06 by −0.027 eV (−0.5%), and in DD-RSH-CAM by −0.045 eV (−0.7%). The conduction-band bottom is set by our DFT code's gap, so depths below it from VASP's cells would change by as much against VASP's own.", "DD-RSH-CAM's share of exact exchange comes from the electronic permittivity in r²SCAN, and wasn't made self-consistent. Fitted to the screening in the random-phase approximation on r²SCAN's bands, its inverse range is 1.51 Å⁻¹.", "The search can still miss a lower structure. In 91 settled defects of a random sample, twelve further random starting structures at each charge that they held lowered the least energy at some Fermi level by over 0.1 eV in 11, in r²SCAN's first supercell. The median of those falls was 0.4 eV (17% of the gap), and the largest 1.9 eV. Counting unstable charges too, 27 of 424 states fell by over 0.1 eV. This record's values include no such further random structures.", "To scale any error here, 0.1 eV is 1.8% of this crystal's gap in HSE06. The tests and other runs of ours that the methods' notes cite mostly used earlier builds of the programs."], "on r²SCAN": ["Aligned by the mean electrostatic potential, HSE06's valence-band top lies 0.73 eV below r²SCAN's, and its conduction-band bottom 0.41 eV above r²SCAN's, whose gap is 4.57 eV with the supercell's settings. Unless it is said below, a deep level stays put while those edges move, so its depth changes by that edge's shift.", "With r²SCAN, VASP also relaxed the states that are stable or nearly so in a larger supercell, of 192 atoms whose images lie 14.3 Å apart, and corrected them likewise. That changed their energies by −0.01 eV at 0, −0.03 eV at −1, −0.01 eV at −1 with the hole trapped and −0.07 eV at −2. The results include those changes, while the structures and the relaxation that follows a capture are the first cell's. Any other charge takes the change of the nearest one that was repeated without a trapped carrier. Counting from the valence-band top, the first cell alone gave (0/−1) unsettled at 1.03 eV; (−1/−2) at 1.30 eV.", "The level (0/−1) isn't settled, since if the localised hole comes out too deep, it comes out too near the valence band. The crossing (0/−2) doesn't depend on that, and lies 1.14 eV above the valence-band top. At the level (−1/−2) the hole is localised on a pair of O that were 2.42 Å apart. Its energy is taken from the orbital that it empties, in the distorted cell with that orbital filled, since r²SCAN would spread it out, and moves with the valence-band top from r²SCAN to HSE06.", "At a charge of −2, it has 7 O at 2.25 to 2.45 Å, where Hf had 7 O at 2.03 to 2.25 Å. At a charge of −1 the defect has the localised hole. It is shared by two O, which close from 2.42 to 2.11 Å and hold 52% and 27% of its orbital.", "These energies put the crystal 19 meV per atom above its competing phases of other formulas, which is within the functional's error, so it is taken as level with them, which narrows the chemical potentials' range or fixes them.", "At a charge of −1 the defect can capture an electron from the conduction-band bottom, which frees 4.46 eV. The atoms then move, by 2.8 amu^½ Å in mass-weighted distance, and give 1.39 eV to phonons, so the emission peaks at 3.06 eV. Of that relaxation, 0.28 eV is the correction for the cell's size, mostly for the ions' polarisation beyond it. The motion and its forces are only those within the cell. By the forces that set off that motion, the phonons' mean energy is 65 meV, and so the Huang–Rhys factor is 21. That makes the band 0.71 eV wide at half its height in the cold, and 0.77 eV at 300 K. The two states' parabolas cross 1.7 eV up, which is the classical barrier to capture without light. Any error in HSE06's gap passes into these energies. Stiff modes rule the phonons' mean energy, so the Huang–Rhys factor is a lower bound. The electron is taken from its band's edge, though by this method it first traps itself in this crystal, by 0.38 eV, which would lower the zero-phonon line by as much. In our tests of an earlier version of this method in GaN, emission peaks were 0.15 to 0.9 eV too low, or 4 to 26% of its gap.", "By this method a hole also traps itself in the perfect crystal, by 0.58 eV, so no more than the rest of its depth binds it to the defect.", "These numbers aren't settled, and are only for information. Counted from the valence-band top, the runs put the level (0/−1) at 1.02 eV.", "O₂ is taken as no richer than at 1000 K and 1 bar, and all else is at 0 K. With the Fermi level less than 2.49 eV below the conduction-band bottom its energy is below zero, so it would form until it had pushed the Fermi level back.", "The charge −1 is stable by only 0.11 eV, which is within this method's error, so it may not be stable at all. HSE06 often makes so wide a gap too narrow, by a few tenths of an eV or, in the widest, by over 2 eV, so levels may lie further from one edge or both than is given, and one just inside the true gap may be missed. The edges' error also passes into the formation energies of charged states, and of those with a shallow or localised carrier.", "The chemical potentials rest on energies at 0 K in r²SCAN, by our DFT code, of the elements, the host and any competing phases, each relaxed within its symmetry and searched for lower magnetic states in small cells. Those phases were picked from lists of known and predicted crystals by earlier calculations and learned potentials' estimates, so one may have been missed. Unmeasured cells that seem to be only the host with a little of the guest weren't counted.", "Between the charges 0 and −2 this Sr's Bader charge changes by only 0.03 e, so the carriers that make that difference probably lie mostly on the host's atoms."], "on HSE06": ["Our DFT code then relaxed the perfect cell and four of the defect's structures in HSE06, on the same lattice. The perfect cell's atoms moved by up to 0.02 Å, which gained 0.13 eV, and the defect's structures were given the same moves beforehand. The valence-band top and the gap of 5.74 eV are HSE06's by our DFT code for the crystal's own cell, whose atoms were relaxed likewise, but on a k-mesh and with its symmetry kept. That widened the gap by 0.03 eV.", "At each structure's end our DFT code searched for a lower electronic state, with the net spin free. The atoms were held in that search, so it can miss a state that is lower only once they have moved. For the states that count it found none more than 0.03 eV lower.", "With r²SCAN, VASP also relaxed the states that are stable or nearly so in a larger supercell, of 192 atoms whose images lie 14.3 Å apart, and corrected them likewise. That changed their energies by −0.01 eV at 0, −0.01 eV at −1 and −0.07 eV at −2. HSE06 wasn't run in that cell, and its energies at those charges are given the same changes. Any other charge takes the change of the nearest one that was repeated without a trapped carrier. Where its own hole is spread and not trapped, that state takes the change of the one without it.", "As the Fermi level rises through the gap, the defect's charge goes from 0 to −2. (0/−2) lies 1.22 eV above the valence-band top and 4.51 eV below the conduction-band bottom. It takes more than one electron at once (negative U), and there the charge −1 lies 0.21 eV higher. No positive state was found to be stable in the gap.", "Counting from the valence-band top, the study from r²SCAN's energies, in HSE06's gap of 5.71 eV on r²SCAN's structure, has (0/−1) unsettled at 1.03 eV; (−1/−2) at 1.25 eV. That study's energy at a charge of −1 isn't plain r²SCAN's, whose self-interaction tends to spread a carrier. The trapped hole's energy is taken from its orbital, as calculated in the same structure without that carrier.", "At a charge of −2, it has 7 O at 2.25 to 2.46 Å, where Hf had 7 O at 2.04 to 2.26 Å.", "The defect's own relaxation in HSE06 gained 0.05 eV at 0, 0.02 eV at −1 and 0.01 eV at −2. With self-interaction taken out, the study in r²SCAN traps a hole 1.25 eV from the valence-band top, at a charge of −1. Methods can differ by half an eV or more on such a carrier, even on one structure.", "The following capture's numbers are only for information, and aren't settled, since one of its two states isn't counted as stable. At a charge of 0 the defect can capture an electron from the conduction-band bottom, which frees 4.30 eV. The atoms then move, by 4.8 amu^½ Å in mass-weighted distance, and give 3.99 eV to phonons, so the emission peaks at 0.31 eV. Of that relaxation, 0.22 eV is the correction for the cell's size, mostly for the ions' polarisation beyond it. The motion and its forces are only those within the cell. By the forces that set off that motion, the phonons' mean energy is 82 meV, and so the Huang–Rhys factor is 49. That makes the band 1.34 eV wide at half its height in the cold, and 1.40 eV at 300 K. The two states' parabolas cross 0.01 eV up, which is the classical barrier to capture without light. Any error in HSE06's gap passes into these energies. This capture is at the level (0/−1), 1.44 eV above the valence-band top and 4.30 eV below the conduction-band bottom. That isn't among the levels above, since the state at a charge of −1 misses being stable by 0.21 eV where it comes nearest. In that state, with one unpaired electron and 89% of the atoms' spin on two O, it has 7 O at 2.31 to 2.46 Å, where Hf had 7 O at 2.04 to 2.26 Å.", "HSE06 often makes so wide a gap too narrow, by a few tenths of an eV or, in the widest, by over 2 eV, so levels may lie further from one edge or both than is given, and one just inside the true gap may be missed."], "on DD-RSH-CAM": ["Our DFT code then relaxed the perfect cell and four of the defect's structures in DD-RSH-CAM, on the same lattice. The perfect cell's atoms moved by up to 0.06 Å, which gained 0.25 eV, and the defect's structures were given the same moves beforehand. The valence-band top and the gap of 6.72 eV are DD-RSH-CAM's by our DFT code for the crystal's own cell, whose atoms were relaxed likewise, but on a k-mesh and with its symmetry kept. That widened the gap by 0.06 eV. DD-RSH-CAM's share of exact exchange falls from 100% at short range to 20% at long range, which is the inverse of the crystal's electronic permittivity, and is half way between at 0.3 Å. Where a band edge is made of d levels whose shell isn't full, DD-RSH-CAM's gap can be far too wide: by 1 to 3 eV in the monoxides from MnO to NiO (Liu et al., 2020, J. Phys.: Condens. Matter 32, 015502). In our tests it is 0.7 eV too wide in TiO₂, whose shell is empty, and in LiCoO₂, whose cobalt has no moment, it is 6.5 eV where HSE06 gives 4.2.", "At each structure's end our DFT code searched for a lower electronic state, with the net spin free. The atoms were held in that search, so it can miss a state that is lower only once they have moved. For the states that count it found none more than 0.03 eV lower.", "With r²SCAN, VASP also relaxed the states that are stable or nearly so in a larger supercell, of 192 atoms whose images lie 14.3 Å apart, and corrected them likewise. That changed their energies by −0.01 eV at 0, −0.01 eV at −1 and −0.07 eV at −2. DD-RSH-CAM wasn't run in that cell, and its energies at those charges are given the same changes. Any other charge takes the change of the nearest one that was repeated without a trapped carrier. Where its own hole is spread and not trapped, that state takes the change of the one without it.", "As the Fermi level rises through the gap, the defect's charge goes from 0 to −2. (0/−2) lies 1.92 eV above the valence-band top and 4.80 eV below the conduction-band bottom. It takes more than one electron at once (negative U), and there the charge −1 lies 0.15 eV higher. No positive state was found to be stable in the gap.", "Counting from the valence-band top, the study from r²SCAN's energies, in HSE06's gap of 5.7 eV, has (0/−1) unsettled at 1.03 eV; (−1/−2) at 1.25 eV. That puts (−1/−2) 4.46 eV below HSE06's conduction-band bottom. That study's energy at a charge of −1 isn't plain r²SCAN's, whose self-interaction tends to spread a carrier. The trapped hole's energy is taken from its orbital, as calculated in the same structure without that carrier.", "At a charge of −2, it has 7 O at 2.25 to 2.47 Å, where Hf had 7 O at 2.04 to 2.30 Å. At a charge of 0, it has 7 O at 2.33 to 2.55 Å, where Hf had 7 O at 2.04 to 2.30 Å, and one O atom has moved 0.8 Å away from the defect's site, and two O have formed a bond of 1.45 Å.", "The defect's own relaxation in DD-RSH-CAM gained 0.08 eV at 0, 0.04 eV at −1 and 0.02 eV at −2. With self-interaction taken out, the study in r²SCAN traps a hole 1.25 eV from the valence-band top, at a charge of −1. Methods can differ by half an eV or more on such a carrier, even on one structure.", "The following capture's numbers are only for information, and aren't settled, since one of its two states isn't counted as stable. At a charge of 0 the defect can capture an electron from the conduction-band bottom, which frees 4.65 eV. Its luminescence isn't settled, since a carrier has a wide orbital, which in so small a cell gains too much by exchange with itself, so these numbers are only for information. The atoms then move, by 4.8 amu^½ Å in mass-weighted distance, and give 4.28 eV to phonons, so the emission peaks at 0.37 eV. Of that relaxation, 0.21 eV is the correction for the cell's size, mostly for the ions' polarisation beyond it. The motion and its forces are only those within the cell. By the forces that set off that motion, the phonons' mean energy is 71 meV, and so the Huang–Rhys factor is 60. That makes the band 1.30 eV wide at half its height in the cold, and 1.39 eV at 300 K. The two states' parabolas cross 0.01 eV up, which is the classical barrier to capture without light. Any error in DD-RSH-CAM's gap passes into these energies. This capture is at the level (0/−1), 2.07 eV above the valence-band top and 4.65 eV below the conduction-band bottom. That isn't among the levels above, since the state at a charge of −1 misses being stable by 0.15 eV where it comes nearest. In that state, with one unpaired electron and 90% of the atoms' spin on two O, it has 7 O at 2.31 to 2.46 Å, where Hf had 7 O at 2.04 to 2.30 Å."]}, "run_times": ["HSE06 single point, with a search for lower states, in our DFT code, 2 runs (96 atoms): 774 to 1,201 s each on 8 vCPUs (AMD EPYC).", "HSE06 relaxation, with a search for lower states, in our DFT code, 5 runs (96 atoms): 505 to 1,973 s each on 8 vCPUs (AMD EPYC, Intel Xeon).", "HSE06 band edges of the host in our DFT code (12 atoms): 17 s on 16 vCPUs (AMD EPYC).", "HSE06 relaxation of the host's own cell in our DFT code (12 atoms): 60 s on 8 vCPUs (Intel Xeon).", "HSE06 band edges of the host in our DFT code (12 atoms): 54 s on 8 vCPUs (Intel Xeon).", "DD-RSH-CAM single point, with a search for lower states, in our DFT code, 2 runs (96 atoms): 1,252 to 2,361 s each on 8 vCPUs (AMD EPYC).", "DD-RSH-CAM relaxation, with a search for lower states, in our DFT code, 5 runs (96 atoms): 1,147 to 2,587 s each on 8 vCPUs (AMD EPYC).", "DD-RSH-CAM band edges of the host in our DFT code (12 atoms): 31 s on 16 vCPUs (AMD EPYC).", "DD-RSH-CAM relaxation of the host's own cell in our DFT code (12 atoms): 119 s on 8 vCPUs (AMD EPYC).", "DD-RSH-CAM band edges of the host in our DFT code (12 atoms): 67 s on 8 vCPUs (AMD EPYC).", "HSE06 single point of a reference in our DFT code, 2 runs (1 to 2 atoms): 17 to 61 s each on 8 vCPUs (AMD EPYC).", "r²SCAN single point, with a search for lower states, in our DFT code, 4 runs (96 atoms): 56 to 78 s each on 8 vCPUs (AMD EPYC).", "r²SCAN single point of a reference in our DFT code, 2 runs (1 to 2 atoms): 3 to 7 s each on 8 vCPUs (AMD EPYC)."]}